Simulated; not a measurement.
{"formula": "K2CrS3", "space_group": "C2/c", "property": "band gap", "method": {"name": "HSE06, without phonons or spin–orbit coupling", "program": "dft", "known_error": "In our tests on 44 magnetic insulators of 3d metals, HSE06 missed the measured gap, mostly an edge of absorption, by 0.7 eV on average, and was usually too wide."}, "notes": ["HSE06 can open a false gap in a magnetic chalcogenide, pnictide or intermetallic compound of V, Cr, Fe, Co or Ni that is really a metal, or make a real gap far too wide: in one of our tests three times the measured one.", "The remaining notes are on the crystal's structure and ground state.", "r²SCAN+rVV10 can choose the wrong magnetic order, or give one to a crystal that really has none."], "caution": "The crystal's structure or ground state is in some doubt; see the notes after the results.", "structure": {"cell": {"a": 11.412, "b": 8.157, "c": 6.474, "beta": 97.42}, "sites": [["K", "8f", 0.1583, 0.1592, 0.1926], ["Cr", "4e", 0, 0.5772, 0.25], ["S", "4e", 0, 0.8435, 0.25], ["S", "8f", 0.1308, 0.4571, 0.488]], "relaxed_in": "r²SCAN+rVV10", "starting_structure": "a calculated one from the Alexandria database"}, "values": {"band_gap_eV": 1.17, "gap_type": "direct", "valence_top_at": "Γ", "conduction_bottom_at": "Γ", "least_direct_gap_eV": 1.17}, "ground_state": {"method": "r²SCAN+rVV10", "program": "dft", "energy_above_hull_meV_per_atom": 61, "band_gap_eV": 0.51, "magnetic_order": "ferromagnetic", "kind_of_order_is_decided_in_this_method": false}, "notes_on_the_results": {"notes": ["Both edges belong to the majority spin.", "The remaining notes are on the crystal's structure and ground state.", "The magnetic order is undecided, since the lowest states are too close to rank with confidence.", "The gap depends on the order: in r²SCAN+rVV10 and on the same k-points, another state, with opposed spins and no net moment, has a gap that is 0.13 eV wider."]}, "run_times": {"this_property": ["HSE06 single point with band energies (12 atoms, 36 k-points, bands at 5 k-points, spin-polarised): 88 s on 16 vCPUs (Intel Xeon)."]}}